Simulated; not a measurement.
{"formula": "Eu2Be2GeO7", "space_group": "P-42_1m", "property": "electric field gradients and quadrupole couplings", "method": {"name": "r²SCAN", "program": "dft", "known_error": "In our tests on 74 crystals, none a known magnet or with a U, 83 quadrupole couplings lay typically 10% from the measured ones, but small ones can be far off, and in four salts with nearly degenerate d orbitals Fe's Mössbauer splittings were mostly 1.6 to 3 times too large."}, "notes": ["The gradients are for atoms at rest. Vzz is the tensor's principal value of largest size. A coupling is the size of eQVzz/h, for the isotope's tabulated quadrupole moment Q (Stone, IAEA, INDC(NDS)-0833, 2021). A site's number counts its element's sites in the structure's order.", "Spin–orbit coupling is left out, which can move the gradients at and beside Eu. In our tests it moved some heavy elements' by next to nothing, and Bi's in Bi₂Se₃ by over half.", "The gradients are those of the magnetic state, whose order, uneven filling of the orbitals or slight distortion can give a site a gradient or an asymmetry that the structure's symmetry forbids. Where it makes a site's atoms differ, the largest is given. An NQR line leaves out the hyperfine field of that order, which would split it.", "The remaining notes are on the crystal's structure and ground state.", "r²SCAN puts Eu's filled 4f levels too high, which narrows the gap of a compound of divalent Eu or closes it, and its volume can be 5% too small. It also binds trivalent Eu too weakly, by about 0.6 eV for each Eu atom beyond its usual error, in our test against measurement.", "Beside the open 4f shell of trivalent Ce, Eu or Yb, the gap in r²SCAN usually opens at the 4f levels, and was 4 to 8 times too narrow in our tests on five oxides.", "r²SCAN can choose the wrong magnetic order, or give one to a crystal that really has none."], "caution": "The crystal's structure or ground state is in some doubt; see the notes after the results.", "values": {"sites": {"Eu": {"Vzz_1e21_V_per_m2": null}, "Be": {"Vzz_1e21_V_per_m2": -0.42, "asymmetry": 0.6, "isotope": "9Be", "quadrupole_coupling_size_MHz": 0.535, "highest_NQR_line_MHz": 0.283}, "Ge": {"Vzz_1e21_V_per_m2": 1.04, "asymmetry": 0.25, "isotope": "73Ge", "quadrupole_coupling_size_MHz": 4.91, "highest_NQR_line_MHz": 0.814}, "O1": {"Vzz_1e21_V_per_m2": -0.68, "asymmetry": 0.52, "Vzz_axis": "at right angles to c", "isotope": "17O", "quadrupole_coupling_size_MHz": 0.422, "highest_NQR_line_MHz": 0.121}, "O2": {"Vzz_1e21_V_per_m2": 1.14, "asymmetry": 0.75, "Vzz_axis": "at 61° to its shortest bond (to Be)", "isotope": "17O", "quadrupole_coupling_size_MHz": 0.703, "highest_NQR_line_MHz": 0.194}, "O3": {"Vzz_1e21_V_per_m2": 7.68, "asymmetry": 0.17, "Vzz_axis": "towards a neighbouring Ge", "isotope": "17O", "quadrupole_coupling_size_MHz": 4.76, "highest_NQR_line_MHz": 1.42}}}, "structure": {"cell": {"a": 7.495, "c": 4.851}, "sites": [["Eu", "4e", 0.1599, 0.6599, 0.4999], ["Be", "4e", 0.3651, 0.8651, 0.0446], ["Ge", "2a", 0, 0, 0], ["O", "2c", 0, 0.5, 0.8225], ["O", "4e", 0.3578, 0.8578, 0.7187], ["O", "8f", 0.0785, 0.173, 0.7918]], "relaxed_in": "r²SCAN", "starting_structure": "a guess, made by putting other elements into another crystal's structure, and relaxing or resizing it with learned potentials"}, "ground_state": {"method": "r²SCAN", "program": "dft", "energy_above_hull_meV_per_atom": 0, "magnetic_order": "antiferromagnetic", "kind_of_order_is_decided_in_this_method": false}, "notes_on_the_results": {"notes": ["In 10²¹ V/m², Vzz comes out as −17.3 (asymmetry 0.38) at Eu. That isn't given as a value, since the f shell isn't half full, and this calculation can't be relied on for which of its orbitals are filled.", "By Löwdin's projections, O1's p orbital along the axis of Vzz holds 1.67 electrons, and the two across it 1.66 each on average; O2's p orbital along the axis of Vzz holds 1.64 electrons, and the two across it 1.67 each on average; O3's p orbital along the axis of Vzz holds 1.54 electrons, and the two across it 1.74 each on average. These counts move charge from anions to cations, so they compare only between sites with like neighbours, and to about 0.03 electron. In our tests an imbalance of under 0.2 electron followed the gradient poorly.", "The remaining notes are on the crystal's structure and ground state.", "Its Eu has a moment of about 6 μB, which marks it as trivalent, or nearly so. The real trivalent ion has no moment in its ground state, since its orbital moment, which is left out here, cancels its spin. r²SCAN also puts its one empty majority-spin 4f level at or just above the Fermi level, which closes any real gap or makes it far too narrow.", "The magnetic order is undecided, since the lowest states are too close to rank with confidence.", "The gap depends on the order: in r²SCAN and on the same k-points, another state, with a net moment of 6.0 μB per formula unit, has a gap that is 0.06 eV narrower.", "In its magnetic order, a distortion shifts atoms by up to 0.01 Å, which is averaged out in the structure that is given."]}, "run_times": {"this_property": ["r²SCAN single point with electric field gradients, with its SCF unconverged (24 atoms, 160 k-points, spin-polarised): 2.7 min on 16 vCPUs (AMD EPYC).", "r²SCAN single point with electric field gradients (24 atoms, 160 k-points, spin-polarised): 4.1 min on 16 vCPUs (AMD EPYC).", "r²SCAN single point (24 atoms, 160 k-points, spin-polarised): 22 min on 16 vCPUs (Intel Xeon).", "Together these used 7.6 vCPU-hours."]}}